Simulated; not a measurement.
{"formula": "Cu5(SeO3)4Cl2", "space_group": "P2_1/c", "property": "band gap", "method": {"name": "HSE06, without phonons or spin–orbit coupling", "program": "dft", "known_error": "In our tests on nine magnetic oxides of copper, HSE06's gap was always wider than the measured one, by 1.4 eV on average."}, "notes": ["Excitations within a partly filled d shell can absorb light far below this gap.", "Coordinates of k are in the reciprocal axes of the conventional cell.", "The remaining notes are on the crystal's structure and ground state.", "r²SCAN can choose the wrong magnetic order, or give one to a crystal that really has none."], "structure": {"cell": {"a": 10.891, "b": 8.346, "c": 7.572, "beta": 90.95}, "sites": [["Cu", "2a", 0, 0, 0], ["Cu", "4e", 0.1326, 0.1337, 0.6646], ["Cu", "4e", 0.3583, 0.5066, 0.9212], ["Se", "4e", 0.122, 0.6903, 0.8306], ["Se", "4e", 0.3217, 0.098, 0.0058], ["Cl", "4e", 0.4632, 0.6157, 0.1585], ["O", "4e", -0.0001, 0.7315, 0.4537], ["O", "4e", 0.0213, 0.5398, 0.7561], ["O", "4e", 0.2011, 0.0331, 0.8782], ["O", "4e", 0.2005, 0.5978, 0.9957], ["O", "4e", 0.2802, 0.2107, 0.5633], ["O", "4e", 0.2841, 0.5091, 0.6885]], "relaxed_in": "r²SCAN", "starting_structure": "a measured one from the Crystallography Open Database"}, "values": {"band_gap_eV": 3.39, "gap_type": "direct", "valence_top_at": "zone-boundary point k = (0.5, 0.5, −0.5)", "conduction_bottom_at": "zone-boundary point k = (0.5, 0.5, −0.5)", "least_direct_gap_eV": 3.39, "sizes_of_the_largest_moments_within_atomic_spheres_μB": {"Cu": 0.77, "Cl": 0.11, "O": 0.1}}, "ground_state": {"method": "r²SCAN", "program": "dft", "energy_above_hull_meV_per_atom": 0, "band_gap_eV": 1.21, "magnetic_order": "antiferromagnetic"}, "run_times": {"this_property": ["HSE06 single point with band energies (46 atoms, 12 k-points, bands at 6 k-points, spin-polarised): 94 s on 32 vCPUs (Intel Xeon)."]}}